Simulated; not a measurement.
{"formula": "Ba3V2O8", "space_group": "R-3m", "property": "an insulator's optical gap, which is its quasiparticle gap less the exciton's binding", "method": {"name": "G₀W₀ with the Bethe–Salpeter equation, starting from the crystal as relaxed in r²SCAN", "program": "dft", "as_run": ["Optical gap by G₀W₀ and the Bethe–Salpeter equation, in the DFT code, from r²SCAN's states on its structure from r²SCAN. Spin–orbit coupling, phonons and the ions' screening are left out."], "by_quantity": ["optical gap: G₀W₀ and the Bethe–Salpeter equation, for the lowest exciton, which may be dark or indirect; estimated for the indirect exciton, with the direct one at 4.01 eV"], "in_general": "The lowest singlet exciton's binding energy is taken off G₀W₀'s gap from r²SCAN. Spin–orbit coupling, phonons and the ions' screening are left out. The result missed 45 measured optical gaps above 3 eV by 0.4 eV on average, against HSE06's 0.8. It averaged 0.3 eV too low above 5 eV. Those tests extrapolated the basis, where this calculation takes the DFT code's correction for it, and their errors needn't hold where compact d or f levels form a band edge. The DFT code calculates the quasiparticle levels and solves the equation. Our own scripts extrapolate both in k-points, apply the DFT code's correction for the incomplete basis, subtract the binding from the gap, and use the Wannier–Mott formula for an exciton that is too wide.", "caveats": ["No parameter was fitted to measurement, but r²SCAN is G₀W₀'s usual start here because it came nearest to measured gaps in tests, which may have included this crystal."]}, "notes": ["Optical gap by G₀W₀ and the Bethe–Salpeter equation, in the DFT code, from r²SCAN's states on its structure from r²SCAN. Spin–orbit coupling, phonons and the ions' screening are left out."], "caution": "Some of these results are doubtful; see the notes after them.", "values": {"optical_gap_by_G₀W₀_and_the_Bethe–Salpeter_equation_in_eV": "3.81 (estimated for the indirect exciton, with the direct one at 4.01 eV)", "energy_of_the_lowest_direct_exciton_by_G₀W₀_and_the_Bethe–Salpeter_equation_in_eV": 4.01, "excess_of_the_least_direct_gap_over_the_band_gap_by_G₀W₀_before_the_exciton_in_eV": 0.19, "binding_energy_of_the_exciton_that_the_optical_gap_counts_in_eV": 2.12, "band_gap_by_G₀W₀_before_the_exciton_in_eV": 5.93, "is_found_to_have_a_dark_or_weak_lowest_exciton_with_no_bright_line_within_0.4_eV_(counted_as_no_if_its_brightness_isn't_calculated)": null}, "structure": {"cell": {"a": 5.79, "c": 21.344}, "sites": [["Ba", "3a", 0, 0, 0], ["Ba", "6c", 0, 0, 0.2051], ["V", "6c", 0, 0, 0.4072], ["O", "6c", 0, 0, 0.3276], ["O", "18h", 0.161, 0.839, 0.5657]], "relaxed_in": "r²SCAN", "starting_structure": "a measured one from the Crystallography Open Database"}, "notes_on_the_results": {"notes": ["Band gap by G₀W₀: 5.93 eV, indirect, from the zone-boundary point k = (0, 0, 1.5) to the zone-boundary point k = (0.5, 0, 0.5). The least direct gap is 6.13 eV, at the zone-boundary point k = (0.5, 0, 0.5). Here k is in the reciprocal axes of the conventional cell.", "On r²SCAN's bands, all moved by one shift, the equation binds the lowest singlet exciton by 2.17 eV below the least direct gap, with an electronic permittivity of 3.42 in the random-phase approximation, after numerical corrections to the 2.15 and 2.15 eV that meshes of 64 and 128 k-points give. On G₀W₀'s own levels, by a run on a coarse mesh, that becomes 2.12 eV.", "The lowest singlet is dark, with an oscillator strength under 0.0001 per nm³. It sets the optical gap all the same, since it can still absorb a little, by itself or with a phonon. Where the first bright line lies isn't settled.", "Optical gap: 3.81 eV, with a numerical error of about 0.26 eV. That error's share from the basis isn't measured for this crystal, but is taken as 40% of G₀W₀'s correction for it, and at least 0.25 eV. The optical gap is an estimate of the indirect exciton's energy. Only the direct exciton is calculated, which lies at 4.01 eV, and the indirect one is taken to be bound as strongly. A compact exciton gains less from an indirect gap, so the real edge may lie somewhat higher. Light makes an indirect exciton only with a phonon, so absorption begins weakly.", "The compact d levels of V converge very slowly with the basis in GW, so where they form a band edge, the gap rests on the DFT code's correction for that basis, and may be off by a few tenths of an eV. But its accuracy isn't established for V, where the error may be larger."], "on_the_method": {"caveats": ["The optical gap is an estimate of the indirect exciton's energy.", "The compact d levels of V converge very slowly with the basis in GW, so where they form a band edge, the gap rests on the DFT code's correction for that basis, and may be off by a few tenths of an eV. But its accuracy isn't established for V, where the error may be larger."], "uncertainty_of_the_calculation": {"optical gap": "0.26 eV"}}}, "run_times": {"this_calculation": ["G₀W₀@r²SCAN quasiparticle energies with their ground state, 2 runs (13 atoms, 521 bands, 100 eV screening cutoff): 19 s (16 k-points) and 32 s (32 k-points) on 4 vCPUs (AMD EPYC).", "G₀W₀@r²SCAN quasiparticle energies without the basis correction, with their ground state (13 atoms, 32 k-points, 521 bands, 100 eV screening cutoff): 44 s on 4 vCPUs (Intel Xeon).", "G₀W₀@r²SCAN quasiparticle energies with the basis correction, with their ground state (13 atoms, 32 k-points, 340 bands, 100 eV screening cutoff): 41 s on 4 vCPUs (Intel Xeon).", "r²SCAN single point with band energies, 4 runs (13 atoms): from 6 s (4×4×4 k-mesh, bands at 4 k-points) to 20 s (196 k-points, bands at 53 k-points) on 4 vCPUs (AMD EPYC), summing to 48 s.", "r²SCAN DFPT permittivity and Born charges with their ground state (13 atoms, 108 k-points): 83 s on 16 vCPUs (Intel Xeon).", "BSE@r²SCAN singlet and triplet excitons with their ground state and RPA screening, 5 runs (13 atoms): from 11 s (32 k-points, 19 valence and 11 conduction bands, 166 empty bands in the screening, 50 eV screening cutoff) to 1.7 min (4×4×4 k-mesh, 19 valence and 11 conduction bands, 166 empty bands in the screening, 50 eV screening cutoff) on 16 vCPUs, summing to 4.9 min.", "BSE@G₀W₀@r²SCAN singlet exciton with its quasiparticle energies and ground state (13 atoms, 4×4×4 k-mesh, 19 valence and 11 conduction bands, 469 empty bands in the screening, 100 eV screening cutoff): 5.7 min on 16 vCPUs (AMD EPYC).", "Together these used 3.4 vCPU-hours."]}}